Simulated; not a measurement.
{"formula": "Ca3GeN3", "space_group": "R-3", "property": "large polarons", "method": {"name": "r²SCAN, by Fröhlich's model and Feynman's solution of it, from the band masses, the Born charges and the vibrations at Γ", "program": "dft", "known_error": "In our tests on six simple semiconductors and halides, the electrons' coupling lay within 20% of the value that follows from measurements in five (listed by Devreese, arXiv:cond-mat/0004497) and was half of it in CuCl (whose measured phonon we took from memory), and holes, edges of d or f bands and compounds of Pb, Bi or Po weren't tested."}, "notes": ["Masses are in electron masses, at the polar phonons' energy from each band edge, and α is the Fröhlich coupling. The model leaves out short-range forces, which can trap a carrier whatever its α.", "Here k is in the reciprocal vectors of the cell that is given."], "caution": "Some of these results are doubtful; see the notes after them.", "structure": {"cell": {"a": 9.176, "c": 9.289}, "sites": [["Ca", "18f", 0.047, 0.2783, 0.1755], ["Ge", "6c", 0, 0, 0.3695], ["N", "18f", 0.0426, 0.2143, 0.6951]], "relaxed_in": "r²SCAN", "starting_structure": "a calculated one from the Open Quantum Materials Database"}, "values": {"electron_frohlich_coupling": 1.38, "electron_polaron_binding_meV": 88, "electron_polaron_mass_m_e": 1.1, "hole_frohlich_coupling": 1.91, "hole_polaron_binding_meV": 124, "hole_polaron_mass_m_e": 2.2, "mean_longitudinal_polar_phonon_meV": 63}, "ground_state": {"method": "r²SCAN", "program": "dft", "energy_above_hull_meV_per_atom": 0, "magnetic_order": "none"}, "notes_on_the_results": {"notes": ["ε∞ is 5.89 and ε₀ is 13.8, and 1/ε∞ − 1/ε₀, as a mean over directions, is 0.0977. The longitudinal polar modes that screen most lie between 38 and 84 meV.", "Electrons, at Γ: the conductivity mass is 0.87, and α uses ⟨√m⟩² = 0.90. Summed over the polar modes, α is 1.38, and with a mean phonon of 62 meV the length √(ħ/2mω) is 8.2 Å. The polaron is bound by 87.5 meV, and its mass is 1.1.", "Holes, at a point near k = (0, 0, 0.6): the conductivity mass is 1.3, and α uses ⟨√m⟩² = 1.7. Summed over the polar modes, α is 1.91, and with a mean phonon of 63 meV the length √(ħ/2mω) is 6.0 Å. The polaron is bound by 124 meV, and its mass is 2.2. With the band's anisotropy, the coupling is taken to add to the polaron's mass as α = 2.42 would in a round band. By direction and band, the masses run from about 0.57 to 3.2 or more, so one mass stands for them only roughly.", "With so narrow a calculated gap, ε∞ and a light band's mass can be far off, and the polarons' values with them.", "The remaining notes are on the crystal's structure and ground state.", "At its size, the gap in r²SCAN is typically 20 to 40% too narrow, by our tests, and can be under half the real one."]}, "run_times": {"this_property": ["r²SCAN DFPT Γ-point phonons, permittivity and Born charges with their ground state (14 atoms, 5×5×5 k-mesh, 5×5×5 k-mesh for the density and further k-points of its own for the field's response): 45 s on 16 vCPUs (AMD EPYC).", "r²SCAN single point with band energies, 2 runs (14 atoms, 5×5×5 k-mesh): 10 s (bands at 77 k-points) and 16 s (bands at 133 k-points) on 16 vCPUs (AMD EPYC).", "Together these used 19 vCPU-minutes."]}}